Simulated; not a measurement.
{"formula": "TlSbP2S6", "space_group": "P2_1", "property": "band gap under pressure", "method": {"name": "r²SCAN+rVV10, from cells of slightly less and more volume with the shape and atoms relaxed, at 0 K", "program": "dft", "known_error": "In our tests of r²SCAN on nine mostly stiff crystals without moments, the gap's dE/d ln V was on average 1.0 eV from the measured one and its dE/dP 7 meV per GPa, though a soft crystal's error per GPa can be many times that."}, "notes": ["The slopes leave out spin–orbit coupling, which can change them.", "The remaining notes are on the crystal's structure and ground state.", "The gap in r²SCAN+rVV10 is typically 20 to 30% too narrow, by our tests."], "structure": {"cell": {"a": 6.592, "b": 7.667, "c": 9.597, "beta": 91.13}, "sites": [["Tl", "2a", 0.1898, 0, 0.006], ["Sb", "2a", 0.3159, 0.7119, 0.4834], ["P", "2a", 0.1939, 0.2917, 0.3259], ["P", "2a", 0.3002, 0.5106, 0.1916], ["S", "2a", 0.0707, 0.7062, 0.7529], ["S", "2a", 0.0897, 0.6964, 0.2291], ["S", "2a", 0.1683, 0.4069, 0.5206], ["S", "2a", 0.3309, 0.4247, 0.0003], ["S", "2a", 0.4123, 0.1014, 0.3245], ["S", "2a", 0.441, 0.0863, 0.6991]], "relaxed_in": "r²SCAN+rVV10", "starting_structure": "a calculated one from the Materials Project"}, "values": {"gap_slope_with_pressure_meV_per_GPa": -175, "gap_slope_with_log_volume_eV": 3.65, "least_direct_gap_slope_with_log_volume_eV": 3.5, "hydrostatic_bulk_modulus_GPa": 20.9}, "ground_state": {"method": "r²SCAN+rVV10", "program": "dft", "energy_above_hull_meV_per_atom": 0, "band_gap_eV": 2.14, "band_gap_with_spin_orbit_eV": 2.08, "magnetic_order": "none"}, "notes_on_the_results": {"notes": ["With 2% less and more volume (steps of 0.02 in ln V), and the shape and atoms relaxed, the pressure changes by +0.45 and −0.39 GPa, which is a bulk modulus of 20.9 GPa. Each 1% of volume changes a by 0.24%, b by 0.55% and c by 0.21%, and the angles too.", "The r²SCAN+rVV10 gap changes by −75 meV when squeezed and by +71 meV when stretched, so dE/d ln V is 3.65 eV and dE/dP is −174.7 meV per GPa.", "The least direct gap changes by −72 meV when squeezed and by +68 meV when stretched, so its dE/d ln V is 3.50 eV and its dE/dP is −167.5 meV per GPa."]}, "run_times": {"this_property": ["r²SCAN+rVV10 relaxation in a fixed cell, 7 runs (20 atoms, 80 k-points): from 22 s (1 step) to 87 s (8 steps) on 16 vCPUs (AMD EPYC), summing to 6.4 min.", "r²SCAN+rVV10 single point with band energies, 3 runs (20 atoms, 24 k-points): from 12 s (bands at 40 k-points) to 22 s (bands at 51 k-points) on 16 vCPUs (AMD EPYC), summing to 53 s.", "Together these used 1.9 vCPU-hours."]}}